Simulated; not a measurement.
{"fragment": "CCHCH2CHCCHCHC", "formula": "C8H6", "face": "Pt(111)", "about": "Part of a network of reactions for the thermal atomic layer deposition of Pt on itself. The slab was cut from the crystal at rev-vdW-DF2's lattice (a = 3.954 Å), and is 6.8 Å thick, with its lowest 50% of atoms held. In rev-vdW-DF2's tests of this slab with Cl, CO and an adatom, a finer k-mesh than the energies' moved an energy of adsorption by up to 0.02 eV (1.5%), a wider cell (where the site was the same) by 0.03 eV (1.7%), and more held layers by 0.04 eV (2.7%), where the percentages are of those energies' mean size.", "method": "Plane-wave PAW DFT. rev-vdW-DF2 made the structures and vibrations, from starts that learned potentials proposed, and r²SCAN+rVV10, optB88-vdW and RPBE are single points on those structures. optB88-vdW is close kin to rev-vdW-DF2, so their agreement shows little, and RPBE has no dispersion, so it binds large fragments too weakly. A star marks what is adsorbed. Each fragment is alone in its cell on a clean face, where a film that grows is crowded and rough. Energies are electronic, with no zero-point energy unless they say so. The slab is Pt76, with its lowest 38 atoms held, in a cell of 1.29 nm² by 25 Å, with a dipole correction. Its k-mesh is 2×2 shifted for structures and 3×3 shifted for energies, which are extrapolated from a Gaussian smearing of 0.2 eV. Each energy had a search for lower electronic states. rev-vdW-DF2's also tested for a magnet, and the other methods have spin only where it found one. Free molecules and solids were relaxed in rev-vdW-DF2 too, in cells and meshes of their own, and each method has one cutoff for them and the slab. Atoms count as bonded within 1.22 times the sum of their covalent radii plus 0.1 Å, and hollows of different stacking aren't told apart. Wavenumbers are with the slab held still, so by the reduced mass the stretch of a bond to one of its atoms is too low, by up to about half where that atom is much the lighter.", "search": "The learned potential PET-MAD relaxed 112 starts, which were made by docking it at random sites. It then tried 96 changes to the lowest. Another learned potential relaxed 144 more starts. DFT relaxed 5 of the proposed structures.", "known_errors": ["Against 9 binding energies of H, O and small molecules on Ru, Rh and Ir, derived from measurements, the mean absolute error was 0.33 eV (29% of the mean size) in rev-vdW-DF2, 0.49 (43%) in r²SCAN+rVV10, 0.33 (29%) in optB88-vdW and 0.29 (25%) in RPBE. In rev-vdW-DF2, all of them were too strong. RPBE's error is mostly that of NH₃ and two alkanes, which it binds too weakly or not at all. In rev-vdW-DF2, 7 differences between them of over 0.2 eV (0.61 on average) were 25% off, and 100% had the right sign. So rev-vdW-DF2 missed our pass mark (0.2 eV and 25%, with differences under 50% off and 85% right in sign). Trends between faces are barely tested. No measured case had a halogen, a precursor or a large ligand, or was on Mo or a compound.", "A random 75 early fragments were searched again, about three times as hard and from another seed. In rev-vdW-DF2 that found a state over 0.1 eV lower (3% of a mean formation energy) in 6 of them, by at most 0.8 eV. The larger ones among them had had about 50 to 65 starts on PET-MAD, where later ones have 112."], "first_starts_that_became_something_else_on_PET-MAD": {"cyclo[C(CHCHC)CCHCH2CH]*": 5, "[C][CH][CH2][CH][C]1[C]2[CH][CH]12*": 1, "cyclo[CCH(CH2CHC)CCHCH]*": 1, "[C]1[CH][CH][C]2[CH][CH2][CH][C]12*": 1, "others": 2}, "formation_energy_eV": {"reaction": "8 CH4(g) → CCHCH2CHCCHCHC* + 13 H2(g)", "rev-vdW-DF2": 7.75, "r²SCAN+rVV10": 8.32, "optB88-vdW": 7.98, "RPBE": 10.74, "range": "2.99 eV, 34% of their mean size (0.57 eV without RPBE)", "signs": "agree"}, "in_rev-vdW-DF2": {"bonded": "C to 3 Pt (×2); C to 2 Pt; C to 1 Pt (×2)", "bonds_to_the_slab_Å": {"C1–Pt(s)": [1.95, 2.04, 2.06], "C6–Pt(s)": [2.1, 2.15], "C7–Pt(s)": [2.09], "C12–Pt(s)": [2.19], "C14–Pt(s)": [1.97, 1.99, 2.12]}, "own_bonds_Å": {"C1–C2": 1.44, "C2–C4": 1.37, "C4–C6": 1.45, "C6–C7": 1.48, "C7–C9": 1.53, "C9–C12": 1.51, "C12–C14": 1.41}, "bader_charge_e": -0.31, "bader_charges_e": {"C1": -0.23, "C2": 0.01, "C4": 0.01, "C6": -0.13, "C7": -0.03, "C9": 0.06, "C12": -0.04, "C14": -0.25}, "work_function_eV": {"clean": 5.95, "with_it": 4.79}, "d_band_centre_of_the_bonded_atoms_when_clean_eV": -2.18, "largest_move_of_a_slab_atom_Å": 0.25, "wavenumbers_cm-1": "136 204 218 257 306 342 363 377 397 438 453 481 517 587 613 706 722 740 840 847 878 905 956 977 1024 1097 1120 1143 1163 1184 1233 1306 1351 1363 1402 1434 2851 2938 2969 3027 3056 3094", "poses_and_their_eV_above_it_on_the_structures_mesh": [["C to 3 Pt (×2); C to 1 Pt (×4); C to 2 Pt", -0.02], ["C to 3 Pt (×2); C to 2 Pt; C to 1 Pt (×2)", 0.0], ["C to 3 Pt (×2); C to 1 Pt (×4); C to 2 Pt", 0.02], ["C to 3 Pt (×2); C to 1 Pt (×4); C to 2 Pt", 0.22], ["C to 3 Pt (×2); C to 1 Pt (×3)", 0.35]], "structure_Å": "C1 0.00 0.00 1.20; C2 -0.44 -0.26 2.54; H3 0.18 -0.84 3.24; C4 -1.68 0.23 2.83; H5 -2.16 0.09 3.81; C6 -2.39 0.94 1.78; C7 -3.41 1.97 2.06; H8 -2.97 2.84 2.58; C9 -4.66 1.50 2.79; H10 -5.31 2.37 2.99; H11 -4.36 1.11 3.79; C12 -5.49 0.43 2.11; H13 -6.39 0.12 2.65; C14 -4.95 -0.48 1.17; Pt(s) 1.62 0.27 0.14; Pt(s) -1.08 1.43 0.20; Pt(s) -0.67 -1.53 0.03; Pt(s) -3.20 -0.32 0.23; Pt(s) -3.70 2.57 0.08; Pt(s) -6.01 0.96 0.05; Pt(s) -5.57 -2.04 0.14"}, "run_times": ["a search for a fragment's poses with the learned potential PET-MAD (90 atoms): 785 s on 16 vCPUs (Intel Xeon).", "relaxations with a learned potential, and not DFT (90 atoms): 30 s on one shared H100.", "rev-vdW-DF2 relaxation of a slab, 6 runs (76 to 90 atoms): 85 to 399 s each on 16 vCPUs (AMD EPYC, Intel Xeon).", "rev-vdW-DF2 single point on a slab, with a search for lower electronic states, 4 runs (76 to 90 atoms): 26 to 911 s each on 16 vCPUs (AMD EPYC, Intel Xeon).", "r²SCAN+rVV10 single point on a slab, with a search for lower electronic states, 2 runs (76 to 90 atoms): 201 to 273 s each on 16 vCPUs (AMD EPYC).", "optB88-vdW single point on a slab, with a search for lower electronic states, 2 runs (76 to 90 atoms): 90 to 106 s each on 16 vCPUs (AMD EPYC).", "RPBE single point on a slab, with a search for lower electronic states, 2 runs (76 to 90 atoms): 56 to 88 s each on 16 vCPUs (AMD EPYC, Intel Xeon).", "rev-vdW-DF2 force constants of an adsorbate by finite differences in the DFT code, 3 runs (90 atoms): 1,041 to 1,226 s each on 16 vCPUs (AMD EPYC, Intel Xeon)."]}